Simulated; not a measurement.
{"formula": "Ag2NiCr2Se6", "space_group": "C2/m", "property": "altermagnetism and spin splitting", "method": {"name": "r²SCAN", "program": "dft", "known_error": "Its classing of a given order agreed with a second analysis for all 137 antiferromagnets in our tests, so it is as sure as the calculated order and structure."}, "notes": ["These values belong to the calculated collinear order, which may well not be the real one, and another order would have others.", "In the calculated order, spins are opposed in all of the Cr–Cr pairs at 3.59 Å and in none at 3.64 Å. The real crystal's pattern can be another.", "The remaining notes are on the crystal's structure and ground state.", "r²SCAN can give a metal moments that are too large, or that the real one lacks, and can choose the wrong order."], "caution": "The crystal's structure or ground state is in some doubt; see the notes after the results.", "structure": {"cell": {"a": 6.316, "b": 10.819, "c": 6.885, "beta": 106.41}, "sites": [["Ag", "4g", 0, 0.173, 0], ["Ni", "2c", 0, 0, 0.5], ["Cr", "4h", 0, 0.3341, 0.5], ["Se", "4i", 0.248, 0, 0.2923], ["Se", "8j", 0.2237, 0.1617, 0.7071]], "relaxed_in": "r²SCAN", "starting_structure": "a calculated one from the Alexandria database"}, "values": {"is_altermagnet": false, "largest_spin_moment_within_a_sphere_μB": 2.91}, "ground_state": {"method": "r²SCAN", "program": "dft", "energy_above_hull_meV_per_atom": 47, "magnetic_order": "antiferromagnetic"}, "notes_on_the_results": {"notes": ["It isn't an altermagnet, since a translation takes one spin's atoms to the other's, which makes the two spins' bands the same at every k-point. None of the orders that were searched is one.", "The remaining notes are on the crystal's structure and ground state.", "The ground state's bands, in r²SCAN, touch or overlap only slightly, and that functional can close a real gap."]}}